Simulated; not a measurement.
{"formula": "KNa2AlH6", "space_group": "R3", "property": "spin–orbit splittings at the band edges", "method": {"name": "r²SCAN with spin–orbit coupling", "program": "dft", "known_error": "In our tests on 11 semiconductors with no atom heavier than tellurium, r²SCAN's split-off energies were typically 5% under the measured ones (in Carrier and Wei, arXiv:cond-mat/0403409), while its gaps are usually too narrow, and its spin splittings have had only one test against measurement (Sakano et al., arXiv:1205.3005)."}, "notes": ["The bands, and so the gap, were made self-consistent with spin–orbit coupling, with no atom moved.", "Coordinates of k are in the reciprocal axes of the conventional cell.", "The remaining notes are on the crystal's structure and ground state.", "The gap in r²SCAN is typically 20 to 30% too narrow, by our tests."], "caution": "The crystal's structure or ground state is in some doubt; see the notes after the results.", "values": {"r²SCAN_gap_without_the_coupling_eV": 3.34, "r²SCAN_gap_with_the_coupling_eV": 3.34, "valence_top_at": "near k = (0, 0, 1.37)", "conduction_bottom_at": "Γ", "valence_spin_splitting_meV": 4, "conduction_spin_splitting_meV": 0, "conduction_spin_splitting_coefficient_α_eV_Å": "under 0.05"}, "structure": {"cell": {"a": 5.567, "c": 15.052}, "sites": [["K", "3a", 0, 0, 0], ["Na", "3a", 0, 0, 0.2285], ["Na", "3a", 0, 0, 0.7512], ["Al", "3a", 0, 0, 0.5518], ["H", "9b", 0.0212, 0.2798, 0.4884], ["H", "9b", 0.121, 0.7254, 0.2914]], "relaxed_in": "r²SCAN", "starting_structure": "a calculated one from the Alexandria database"}, "ground_state": {"method": "r²SCAN", "program": "dft", "energy_above_hull_meV_per_atom": 61, "magnetic_order": "none"}, "notes_on_the_results": {"notes": ["Without the coupling, neither edge is a threefold level that lies clear of the other bands, so no split-off energy is given.", "Spins at the valence edge: the band's two branches lie 3.6 meV apart. The edge lies 0.052 Å⁻¹ from the zone-boundary point k = (0, 0, 1.5), where time reversal makes them meet, and 9.1 meV higher than the band there. That is more than the splitting, so the edge has been moved by something else, and no linear coefficient describes it.", "Spins at the conduction edge: the band's two branches lie within 1 meV of each other. Near Γ they have no splitting that is linear in k, or one with a coefficient under 0.05 eV Å.", "The remaining notes are on the crystal's structure and ground state.", "Another structure of this formula, one from the Materials Project in space group P2_1, lies 44 meV per atom below the crystal."]}, "run_times": {"this_property": ["r²SCAN+SOC single point with band energies (10 atoms, 4×4×4 k-mesh, with a search for the band edges over many further k-points): 6 s on 16 vCPUs (Intel Xeon)."]}}